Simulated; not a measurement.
{"formula": "ZnInGaO4", "crystal": "ordered InGaZnO4", "space_group": "R3m", "property": "how much a point defect lowers the lattice thermal conductivity", "of": {"defect": "Mn on Ga's site", "site": "3a (0, 0, 0.4313)", "charge": 0, "unpaired_electrons": 4, "guest's_distance_from_that_site_in_r²SCAN_Å": 0.01, "masses_amu": {"Mn": 54.9, "Ga": 69.7}, "1e20_per_cm3_as_percent_of_the_atoms": 0.12}, "series": ["Defects on Ga's site in ordered InGaZnO4, at a charge of 0, as scatterers of heat", "Mn on Ga's site in ordered InGaZnO4, at each charge, as a scatterer of heat", "Mn on Ga's site in different crystals, at a charge of 0, as a scatterer of heat"], "method": {"programs": "VASP 6.6.1 for the forces, phono3py 4.13 for three-phonon scattering and the Boltzmann equation, FourPhonon 1.3 for four-phonon scattering, and our own scripts for the sum over the three lowest branches, isotope scattering (by Tamura's formula), relaxations, force constants and T-matrix", "steps": ["The defect's spin and starting structure were taken from a separate search of ours in VASP, among several structures. By that search's energies in r²SCAN, set against HSE06's band edges, this is its stable charge for Fermi levels from 1.03 to 3.03 eV above the valence-band top, in a gap of 3.03 eV.", "It was relaxed in r²SCAN in supercells of 63 and 175 sites, and from r²SCAN's structure in HSE06 and in PBEsol in 63, each at that method's own lattice constants, with its spin held. Its distances and stretching constants are given for the large supercell in r²SCAN, and for the small one in the other two. ", "In each of those, force constants were calculated for the guest and its first neighbours, and for any far-moved or spin-bearing atoms and their neighbours, by moves of ±0.02 Å, with symmetry used for equivalent atoms. In r²SCAN's small supercell that was done for the nearest 15 atoms, out to about the second neighbours, and every method takes the outer ones' part from there. HSE06 and PBEsol take the change from the small supercell to the large one from r²SCAN. Further out, to about 9 Å, the change in the force constants comes from the defect's strain and the pure crystal's third-order constants.", "Each phonon's rate of scattering is the T-matrix's, which holds to all orders for one defect in an endless crystal (after Mingo and others, 2010). It's averaged over the defect's orientations, multiplied by the concentration, and added to the phonon's other rates. A rate that is given for a frequency is a weighted mean over the phonons within about 12% of it, each scaled to it as the fourth power (or within about 20% and as the square, for the pure crystal's). So near a sharp resonance it can be far from the rate at that very frequency. Mass and bonds interfere, so their separate parts don't add up to the whole. A resonance here is a frequency at which one scattering channel's phase shift rises through an odd multiple of π/2, where that channel scatters as strongly as it can. It may be sharp or very broad, and is counted only if the shift goes on by at least 0.1π before it falls back. The shifts are found with the crystal's spectrum smoothed over about 0.2% of its highest frequency, so a resonance that needs a sharper feature of that spectrum, such as a flat band's edge, isn't counted. In 200 tests on coarser grids of frequencies and wavevectors, 96% gave the same result within 3%. In the others the lowest resonance moved by up to 60%, or was found on only one grid.", "The pure crystal was relaxed in each method, at 0 K and with no thermal expansion. HSE06's was relaxed in r²SCAN with the hybrid's change in the forces and stress added, as found in a supercell of 63 atoms.", "Its harmonic force constants come from moving each atom by ±0.02 Å, in r²SCAN in a supercell of 224 atoms. HSE06's and PBEsol's are those, plus the method's own difference from r²SCAN in 63 atoms. Each supercell has one k-point, away from Γ, and a cutoff of 420 eV. The dipoles' long-range part has VASP's Born charges in PBEsol, and the electronic permittivity in r²SCAN from our DFT code. It's multiplied by 1.07 in HSE06 and 0.89 in PBEsol, as fitted to their distant force constants.", "Its third- and fourth-order constants were fitted to the forces in small, randomly shaken supercells, in r²SCAN and in PBEsol. HSE06 has no fit of its own. It takes r²SCAN's, with the third order multiplied by 0.97, the ratio of the two methods' cubic forces in one shaken supercell.", "The conductivity is the lattice's alone, with three-phonon, four-phonon and natural isotope scattering, and is a mean over directions unless one is named. Relaxation times were summed over a mesh of 4,761 wavevectors, except in the three lowest branches, which our own script summed over 6,000 distinct ones that crowd towards Γ. There the three- and four-phonon rates are interpolated, with the three-phonon ones near Γ calculated on meshes two and four times as fine. For longer waves than were calculated, both are taken to fall as the square of the frequency. What the full solution of the Boltzmann equation adds to the relaxation times' result was taken from a mesh of 729 wavevectors, and the tunnelling between branches was added."], "known_error": "This method missed our pass mark against measurements at 300 K. For 11 impurities that give few free carriers, r²SCAN's added thermal resistivity is typically off by a factor of 1.6, either way, where the mark was 1.5. The worst three are off by 2.5 to 3, and the conductivity itself typically by 22%. Of 21 pairs of their samples that differ clearly, 15 are in the right order. A twelfth impurity gave no result. No oxide is in that check. The change in the force constants is cut off beyond the nearest atoms, in every method alike. Against r²SCAN's own forces for a frozen sound wave, on ten dopants, that put the bonds' part of the scattering off by about 10% in the middle of the acoustic band, and by a typical factor of 1.5 (2.7 at worst) at the lowest frequencies tested, either way. Against published calculations of 12 defects, r²SCAN's added resistivity is within 40% for nine. For three shallow dopants it's about two to four times smaller than theirs, which we haven't explained."}, "results": {"r²SCAN": {"mean_conductivity_at_300_K_W_per_m_K": {"pure": 24.6, "1e17 per cm³": 24.6, "1e18 per cm³": 24.6, "1e19 per cm³": 24.6, "1e20 per cm³": 24.0, "1e21 per cm³": 20.7}, "defects_per_cm3_that_lower_it_by": {"a tenth": 5e+20, "half": "over 1e21"}, "with_1e20_defects_per_cm3": {"fall_at_300_K_percent": 2.7, "added_thermal_resistivity_at_300_K_m_K_per_kW": 1.1, "conductivity_at_300_K_with_part_of_the_scattering_W_per_m_K": {"the change of mass alone": 24.5, "the change of the bonds alone": 23.8}, "other_conductivities_W_per_m_K": {"across c, at 300 K": {"pure": 27.8, "with_defects": 27.0}, "along c, at 300 K": {"pure": 18.2, "with_defects": 18.0}, "at 200 K": {"pure": 43.5, "with_defects": 41.6}, "at 400 K": {"pure": 17.2, "with_defects": 16.9}, "at 600 K": {"pure": 10.6, "with_defects": 10.5}, "with boundaries that limit free paths to 20 nm, at 300 K": {"pure": 5.76, "with_defects": 5.62}, "with boundaries that limit free paths to 100 nm, at 300 K": {"pure": 10.4, "with_defects": 10.0}, "with boundaries that limit free paths to 1000 nm, at 300 K": {"pure": 17.0, "with_defects": 16.4}}, "below_which_half_of_the_heat_is_carried_by_relaxation_times_at_300_K": {"frequency_THz": {"pure": 1.7}, "free_path_nm": {"pure": 180}}, "mean_scattering_rates_of_phonons_at_300_K_per_ns": {"0.5 THz": {"by_the_defects": 0.003, "by_their_mass_alone": 0.00026, "by_their_bonds_alone": 0.0028, "in_the_pure_crystal": 1.8}, "1 THz": {"by_the_defects": 0.043, "by_their_mass_alone": 0.0042, "by_their_bonds_alone": 0.041, "in_the_pure_crystal": 8.0}, "1.5 THz": {"by_the_defects": 0.23, "by_their_mass_alone": 0.024, "by_their_bonds_alone": 0.22, "in_the_pure_crystal": 21}, "2 THz": {"by_the_defects": 0.74, "by_their_mass_alone": 0.062, "by_their_bonds_alone": 0.86, "in_the_pure_crystal": 37}, "3 THz": {"by_the_defects": 13, "by_their_mass_alone": 0.12, "by_their_bonds_alone": 16, "in_the_pure_crystal": 130}, "4 THz": {"by_the_defects": 8.0, "by_their_mass_alone": 0.57, "by_their_bonds_alone": 11, "in_the_pure_crystal": 170}}}, "lowest_resonance": "none up to 6.1 THz, below which over 90% of the pure crystal's heat is carried", "the_guest's_neighbours": [{"to": "2 O", "distance_Å": 1.91, "stretching_constant_eV_per_Å2": 7.6}, {"to": "3 O", "distance_Å": 1.97, "stretching_constant_eV_per_Å2": 5.0}], "Ga's_neighbours_in_the_pure_crystal": [{"to": "3 O", "distance_Å": 1.92, "stretching_constant_eV_per_Å2": 7.7}, {"to": "1 O", "distance_Å": 1.95, "stretching_constant_eV_per_Å2": 5.6}, {"to": "1 O", "distance_Å": 1.97, "stretching_constant_eV_per_Å2": 5.3}], "principal_stiffnesses_against_moving_that_atom_alone_eV_per_Å2": {"Mn": [15.4, 15.4, 23.9], "Ga in the pure crystal": [17.6, 20.7, 20.7]}}, "HSE06": {"mean_conductivity_at_300_K_W_per_m_K": {"pure": 25.5, "1e17 per cm³": 25.5, "1e18 per cm³": 25.5, "1e19 per cm³": 25.4, "1e20 per cm³": 24.9, "1e21 per cm³": 21.7}, "defects_per_cm3_that_lower_it_by": {"a tenth": 5.6e+20, "half": "over 1e21"}, "with_1e20_defects_per_cm3": {"fall_at_300_K_percent": 2.3, "added_thermal_resistivity_at_300_K_m_K_per_kW": 0.94, "conductivity_at_300_K_with_part_of_the_scattering_W_per_m_K": {"the change of mass alone": 25.4, "the change of the bonds alone": 24.7}, "other_conductivities_W_per_m_K": {"across c, at 300 K": {"pure": 28.7, "with_defects": 27.9}, "along c, at 300 K": {"pure": 19.1, "with_defects": 18.9}, "at 200 K": {"pure": 44.8, "with_defects": 43.1}, "at 400 K": {"pure": 17.8, "with_defects": 17.5}, "at 600 K": {"pure": 11.0, "with_defects": 10.9}, "with boundaries that limit free paths to 20 nm, at 300 K": {"pure": 5.88, "with_defects": 5.74}, "with boundaries that limit free paths to 100 nm, at 300 K": {"pure": 10.7, "with_defects": 10.3}, "with boundaries that limit free paths to 1000 nm, at 300 K": {"pure": 17.4, "with_defects": 16.9}}, "below_which_half_of_the_heat_is_carried_by_relaxation_times_at_300_K": {"frequency_THz": {"pure": 1.7}, "free_path_nm": {"pure": 180}}, "mean_scattering_rates_of_phonons_at_300_K_per_ns": {"0.5 THz": {"by_the_defects": 0.0025, "by_their_mass_alone": 0.00025, "by_their_bonds_alone": 0.0023, "in_the_pure_crystal": 1.7}, "1 THz": {"by_the_defects": 0.034, "by_their_mass_alone": 0.0039, "by_their_bonds_alone": 0.032, "in_the_pure_crystal": 8.2}, "1.5 THz": {"by_the_defects": 0.17, "by_their_mass_alone": 0.022, "by_their_bonds_alone": 0.16, "in_the_pure_crystal": 20}, "2 THz": {"by_the_defects": 0.53, "by_their_mass_alone": 0.058, "by_their_bonds_alone": 0.59, "in_the_pure_crystal": 35}, "3 THz": {"by_the_defects": 12, "by_their_mass_alone": 0.09, "by_their_bonds_alone": 14, "in_the_pure_crystal": 120}, "4 THz": {"by_the_defects": 7.4, "by_their_mass_alone": 0.58, "by_their_bonds_alone": 10, "in_the_pure_crystal": 170}}}, "lowest_resonance": "none up to 6.1 THz, below which over 90% of the pure crystal's heat is carried", "the_guest's_neighbours": [{"to": "2 O", "distance_Å": 1.91, "stretching_constant_eV_per_Å2": 7.4}, {"to": "3 O", "distance_Å": 1.97, "stretching_constant_eV_per_Å2": 4.5}], "Ga's_neighbours_in_the_pure_crystal": [{"to": "3 O", "distance_Å": 1.91, "stretching_constant_eV_per_Å2": 7.0}, {"to": "2 O", "distance_Å": 1.96, "stretching_constant_eV_per_Å2": 4.8}], "principal_stiffnesses_against_moving_that_atom_alone_eV_per_Å2": {"Mn": [15.7, 15.7, 24.5], "Ga in the pure crystal": [17.0, 20.2, 20.2]}}, "PBEsol": {"mean_conductivity_at_300_K_W_per_m_K": {"pure": 23.3, "1e17 per cm³": 23.3, "1e18 per cm³": 23.3, "1e19 per cm³": 23.2, "1e20 per cm³": 22.6, "1e21 per cm³": 19.4}, "defects_per_cm3_that_lower_it_by": {"a tenth": 4.5e+20, "half": "over 1e21"}, "with_1e20_defects_per_cm3": {"fall_at_300_K_percent": 3.0, "added_thermal_resistivity_at_300_K_m_K_per_kW": 1.3, "conductivity_at_300_K_with_part_of_the_scattering_W_per_m_K": {"the change of mass alone": 23.2, "the change of the bonds alone": 22.4}, "other_conductivities_W_per_m_K": {"across c, at 300 K": {"pure": 26.2, "with_defects": 25.3}, "along c, at 300 K": {"pure": 17.5, "with_defects": 17.3}, "at 200 K": {"pure": 41.0, "with_defects": 39.0}, "at 400 K": {"pure": 16.3, "with_defects": 15.9}, "at 600 K": {"pure": 10.2, "with_defects": 10.0}, "with boundaries that limit free paths to 20 nm, at 300 K": {"pure": 5.48, "with_defects": 5.31}, "with boundaries that limit free paths to 100 nm, at 300 K": {"pure": 9.81, "with_defects": 9.42}, "with boundaries that limit free paths to 1000 nm, at 300 K": {"pure": 16.0, "with_defects": 15.4}}, "below_which_half_of_the_heat_is_carried_by_relaxation_times_at_300_K": {"frequency_THz": {"pure": 1.6}, "free_path_nm": {"pure": 190}}, "mean_scattering_rates_of_phonons_at_300_K_per_ns": {"0.5 THz": {"by_the_defects": 0.0035, "by_their_mass_alone": 0.00029, "by_their_bonds_alone": 0.0032, "in_the_pure_crystal": 1.9}, "1 THz": {"by_the_defects": 0.05, "by_their_mass_alone": 0.0046, "by_their_bonds_alone": 0.048, "in_the_pure_crystal": 8.4}, "1.5 THz": {"by_the_defects": 0.28, "by_their_mass_alone": 0.026, "by_their_bonds_alone": 0.28, "in_the_pure_crystal": 22}, "2 THz": {"by_the_defects": 0.98, "by_their_mass_alone": 0.066, "by_their_bonds_alone": 1.2, "in_the_pure_crystal": 40}, "3 THz": {"by_the_defects": 13, "by_their_mass_alone": 0.15, "by_their_bonds_alone": 17, "in_the_pure_crystal": 120}, "4 THz": {"by_the_defects": 9.6, "by_their_mass_alone": 0.95, "by_their_bonds_alone": 13, "in_the_pure_crystal": 190}}}, "lowest_resonance": "none up to 5.8 THz, below which over 90% of the pure crystal's heat is carried", "the_guest's_neighbours": [{"to": "2 O", "distance_Å": 1.91, "stretching_constant_eV_per_Å2": 7.0}, {"to": "3 O", "distance_Å": 1.96, "stretching_constant_eV_per_Å2": 4.7}], "Ga's_neighbours_in_the_pure_crystal": [{"to": "3 O", "distance_Å": 1.91, "stretching_constant_eV_per_Å2": 6.9}, {"to": "1 O", "distance_Å": 1.96, "stretching_constant_eV_per_Å2": 5.1}, {"to": "1 O", "distance_Å": 1.97, "stretching_constant_eV_per_Å2": 4.8}], "principal_stiffnesses_against_moving_that_atom_alone_eV_per_Å2": {"Mn": [14.1, 14.1, 22.5], "Ga in the pure crystal": [16.3, 19.0, 19.0]}}}, "agreement": "At 300 K, 1e20 of these defects per cm³ lower the mean conductivity by 2.7% in r²SCAN, 2.3% in HSE06 and 3% in PBEsol. So the methods roughly agree on the added resistivity, whose largest value is 1.42 times the smallest. Beside that of the Ga that it replaces, the guest's mean stiffness is 7% lower in r²SCAN, 2% lower in HSE06 and 7% lower in PBEsol. In every method the change of the bonds alone scatters more than that of mass. None of them has a resonance in the range that was searched.", "structure": {"host": {"cell_in_Å": {"r²SCAN": {"a": 3.317, "c": 25.809}, "HSE06": {"a": 3.313, "c": 25.837}, "PBEsol": {"a": 3.317, "c": 25.791}}, "sites_in_r²SCAN": [["Zn", "3a", 0.0, 0.0, -0.0004], ["In", "3a", 0.0, 0.0, 0.2153], ["Ga", "3a", 0.0, 0.0, 0.4313], ["O", "3a", 0.0, 0.0, 0.0973], ["O", "3a", 0.0, 0.0, 0.3548], ["O", "3a", 0.0, 0.0, 0.507], ["O", "3a", 0.0, 0.0, 0.9232]], "starting_structure": "a calculated one from the Materials Project"}, "the_guest's_place_in_r²SCAN_as_fractions_of_the_cell": [0.0, 0.0, 0.431], "nearby_atoms_in_r²SCAN_in_Å_from_the_guest_with_x_along_a_and_y_in_the_plane_of_a_and_b": [["Mn", 0.0, 0.0, 0.0], ["O", 0.0, 0.0, 1.91], ["O", 0.0, 0.0, -1.92], ["O", -1.71, 0.99, -0.02], ["O", 0.0, -1.97, -0.02], ["O", 1.71, 0.99, -0.02], ["Zn", -1.67, 0.97, -2.51], ["Zn", 0.0, -1.93, -2.51], ["Zn", 1.68, 0.97, -2.51], ["Ga", 1.66, -2.88, 0.0], ["Ga", 1.67, 2.88, 0.0], ["Ga", -1.67, 2.88, 0.0], ["Ga", 3.33, 0.0, 0.0], ["Ga", -3.33, 0.0, 0.0], ["Ga", -1.66, -2.88, 0.0]]}, "notes": {"on all the methods": ["These values are for this defect alone, spread at random, with no clusters or precipitates. The higher concentrations may be far more than the crystal can dissolve.", "Scattering by the defect's spin, or by its hopping between equivalent distortions, is left out.", "Spin–orbit coupling is left out.", "In r²SCAN, the added resistivity at 1e20 per cm³ changes by 0.17% without the finest mesh of wavevectors, by relaxation times, and by 8.9% if the second neighbours' own force constants come from the strain alone.", "The real material's atoms are disordered, which scatters phonons strongly. This ordered model conducts much better, so a defect lowers its conductivity by a larger share.", "The pure crystal's own force constants and scattering rates were calculated once beforehand, in 1,491 core-hours, which the runs below leave out."]}, "run_times": ["r²SCAN relaxation in VASP, 2 runs (63 atoms): 847 to 4,601 s each on 16 vCPUs (AMD EPYC).", "r²SCAN force constants in VASP, 3 runs (63 atoms): 2,193 to 2,741 s each on 16 vCPUs (AMD EPYC, Intel Xeon).", "the change in the force constants, and the supercell's stability, 4 runs: 1 to 2 s each on 4 vCPUs (AMD EPYC, Intel Xeon).", "r²SCAN relaxation in VASP (175 atoms): 16,457 s on 32 vCPUs (AMD EPYC).", "r²SCAN force constants in VASP, 4 runs (175 atoms): 5,035 to 6,482 s each on 32 vCPUs (Intel Xeon).", "the T-matrix, and the Boltzmann equation in phono3py, 3 runs: 176 to 211 s each on 16 vCPUs (AMD EPYC, Intel Xeon).", "the scattering's phase shifts, for any resonances, 3 runs: 80 to 90 s each on 16 vCPUs (AMD EPYC).", "HSE06 relaxation in VASP (63 atoms): 1,456 s on 32 vCPUs (AMD EPYC).", "HSE06 single point, with the orbitals' phases, in VASP (63 atoms): 480 s on 32 vCPUs (Intel Xeon).", "HSE06 force constants in VASP, 4 runs (63 atoms): 1,893 to 3,490 s each on 32 vCPUs (AMD EPYC).", "PBEsol relaxation in VASP (63 atoms): 472 s on 16 vCPUs (AMD EPYC).", "PBEsol force constants in VASP (63 atoms): 2,630 s on 16 vCPUs (AMD EPYC)."]}